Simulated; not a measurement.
{"formula": "VMo2", "space_group": "I4/mmm", "property": "orbital make-up of the electronic states", "method": {"name": "r²SCAN, with Löwdin's projections of the states", "program": "our DFT code", "known_error": "In our tests on 61 crystals, our DFT code and VASP agreed within 0.05 eV on a centre and 1 point on a share nine times in ten, but another choice of orbitals often changes a share by 10 to 60% of itself, and typically moves a centre by 0.1 eV, or by 0.3 for an early metal's d and 0.7 for a metal's p."}, "notes": ["Our DFT code projects the states on free atoms' orbitals, made orthogonal by Löwdin's method, and our own script averages over energy, so counts and shares are approximate.", "A shell's centre is the mean energy of the middle 80% of its filled states, over all its element's atoms, and its marks are the means around their 10% and 90% points. Its count includes its share of the bonds, so a formally empty shell has one too.", "Energies are from the Fermi level, and states are counted down to −17 eV. A shell may have gaps between its marks, so its centre is a mean and needn't be a level. Weight in a distant band can pull a mark far out, and the centre too.", "Densities of states are of both spins, and are converged to about 5%, except beside narrow peaks and in dips. Those at the Fermi level are averaged over about 0.1 eV, so beside a steep edge they take in its tail.", "The rest of the states lies in shells that aren't named, such as most elements' outer s, or in no orbital, as between the atoms. Most metals' empty p shells aren't projected on, so their neighbours' counts and shares take in part of that weight."], "structure": {"cell": {"a": 3.092, "c": 9.264}, "sites": [["V", "2a", 0, 0, 0], ["Mo", "4e", 0, 0, 0.3344]], "relaxed_in": "r²SCAN", "starting_structure": "a calculated one from the Alexandria database"}, "values": {"filled_shells": {"V 3d": {"electrons_per_atom": 3.8, "centre_eV": -1.83, "lower_mark_eV": -3.7, "upper_mark_eV": -0.6}, "Mo 4d": {"electrons_per_atom": 5.3, "centre_eV": -2.49, "lower_mark_eV": -4.2, "upper_mark_eV": -0.8}}, "states_at_the_fermi_level_per_eV_per_atom": 0.48, "mean_states_per_eV_per_atom_in_ranges_from_the_fermi_level": {"−1.5 to 0 eV": 1.13, "−0.3 to 0 eV": 0.47, "0 to 0.3 eV": 0.51, "0 to 1.5 eV": 0.74}, "shares_at_the_fermi_level_percent": {"Mo 4d": 43, "V 3d": 38, "the rest": 19}, "states_at_the_fermi_level_per_eV_per_atom_of_its_element": {"V 3d": 0.55, "Mo 4d": 0.31}}, "ground_state": {"method": "r²SCAN", "program": "our DFT code", "energy_above_hull_meV_per_atom": 0, "magnetic_order": "none"}, "notes_on_the_results": {"notes": ["Within 1.5 eV of the Fermi level the density of states, per eV and atom and averaged over about 0.1 eV, is highest (1.74) at −1.10 eV. It stays above half of that from −2.53 to −0.53 eV. Within 1.5 eV of the Fermi level it is lowest (0.45) at −0.05 eV."]}, "run_times": {"this_property": ["Our DFT code, r²SCAN single point with density of states (3 atoms, 12×12×12 k-mesh, 22×22×22 k-mesh for the density of states): 17 s on 4 vCPUs (AMD EPYC)."]}}